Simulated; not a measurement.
{"series": "Ions by the loss of Br from SnCl₄₋ₙBrₙ, in the gas", "what_changes": "the number of Cl ligands that Br replaces, n", "about": "These values are gathered from the members' own records, and the series may have further members that aren't given here. A pair of members is compared in the methods that have both. The methods disagree on it if two put it in opposite orders, each by more than any stated margin, and it's otherwise too close to tell if one is within that margin. Signs are counted likewise. A percentage is null where the mean size is within the margin. Agreement between methods doesn't show that they're right.", "quantities": [{"quantity": "the threshold at 0 K of dissociative attachment, with the electron on what is lost, in eV", "methods_and_checks": ["A threshold is the least energy that an electron has to bring for the parts at rest, with no barrier or resonance calculated, and a negative one means that the step gives out energy. Single points in PySCF, in a triple-zeta basis with diffuse functions (quadruple zeta for CCSD(T)), on ωB97X-D3(BJ) structures, with a shared spin–orbit shift and, unless the value is vertical, zero-point energy. A member may never have been made. Each ion has the lowest form that any start reached. Other isomers weren't searched for, and may lie lower. Thresholds of attachment aren't checked against measurements."], "members": [{"member": "e⁻ + SnCl3Br → SnCl3 + Br⁻", "ωB97M-V": -0.28, "PBE0-D3(BJ)": -0.28, "r²SCAN-D4": -0.36, "B2GP-PLYP-D3(BJ)": -0.23, "CCSD(T)": -0.21}, {"member": "e⁻ + SnCl2Br2 → SnCl2Br + Br⁻", "ωB97M-V": -0.3, "PBE0-D3(BJ)": -0.31, "r²SCAN-D4": -0.39, "B2GP-PLYP-D3(BJ)": -0.26, "CCSD(T)": -0.24}, {"member": "e⁻ + SnClBr3 → SnClBr2 + Br⁻", "ωB97M-V": -0.33, "PBE0-D3(BJ)": -0.33, "r²SCAN-D4": -0.41, "B2GP-PLYP-D3(BJ)": -0.28, "CCSD(T)": -0.27}, {"member": "e⁻ + SnBr4 → SnBr3 + Br⁻", "ωB97M-V": -0.35, "PBE0-D3(BJ)": -0.36, "r²SCAN-D4": -0.44, "B2GP-PLYP-D3(BJ)": -0.31, "CCSD(T)": -0.29}], "agreement": {"margin": 0.05, "all methods": {"on_each_member's_sign": {"agree": 4, "disagree": 0}, "on_each_pair's_order": {"agree": 1, "disagree": 0, "too_close_to_tell": 5}}, "PBE0-D3(BJ) against ωB97M-V": {"on_each_member's_sign": {"agree": 4, "disagree": 0}, "on_each_pair's_order": {"agree": 1, "disagree": 0, "too_close_to_tell": 5}, "mean_difference": -0.005, "mean_absolute_difference_as_percent_of_the_mean_size": 1.6, "mean_absolute_difference_in_changes_between_members_as_percent_of_their_mean_size": null}, "r²SCAN-D4 against ωB97M-V": {"on_each_member's_sign": {"agree": 4, "disagree": 0}, "on_each_pair's_order": {"agree": 1, "disagree": 0, "too_close_to_tell": 5}, "mean_difference": -0.085, "mean_absolute_difference_as_percent_of_the_mean_size": 27.0, "mean_absolute_difference_in_changes_between_members_as_percent_of_their_mean_size": null}, "B2GP-PLYP-D3(BJ) against ωB97M-V": {"on_each_member's_sign": {"agree": 4, "disagree": 0}, "on_each_pair's_order": {"agree": 1, "disagree": 0, "too_close_to_tell": 5}, "mean_difference": 0.045, "mean_absolute_difference_as_percent_of_the_mean_size": 14.3, "mean_absolute_difference_in_changes_between_members_as_percent_of_their_mean_size": null}, "CCSD(T) against ωB97M-V": {"on_each_member's_sign": {"agree": 4, "disagree": 0}, "on_each_pair's_order": {"agree": 1, "disagree": 0, "too_close_to_tell": 5}, "mean_difference": 0.0625, "mean_absolute_difference_as_percent_of_the_mean_size": 19.8, "mean_absolute_difference_in_changes_between_members_as_percent_of_their_mean_size": null}}}, {"quantity": "the threshold at 0 K of dissociative ionisation, in eV", "methods_and_checks": ["A threshold is the least energy that an electron has to bring for the parts at rest, with no barrier or resonance calculated, and a negative one means that the step gives out energy. Single points in PySCF, in a triple-zeta basis with diffuse functions (quadruple zeta for CCSD(T)), on ωB97X-D3(BJ) structures, with a shared spin–orbit shift and, unless the value is vertical, zero-point energy. A member may never have been made. Each ion has the lowest form that any start reached. Other isomers weren't searched for, and may lie lower. The check that follows covers only the members that are marked as within it. On 16 measured thresholds of dissociative ionisation (of halomethanes, three hydrides and three carbonyls), ωB97M-V is off by a mean of 0.25 eV (2.1%), which passes the limit of 3% that was set beforehand, as do its trends."], "members": [{"member": "e⁻ + SnCl3Br → SnCl3⁺ + Br + 2 e⁻", "ωB97M-V": 11.62, "PBE0-D3(BJ)": 11.68, "r²SCAN-D4": 11.75, "B2GP-PLYP-D3(BJ)": 11.68, "CCSD(T)": 11.7}, {"member": "e⁻ + SnCl2Br2 → SnCl2Br⁺ + Br + 2 e⁻", "ωB97M-V": 11.45, "PBE0-D3(BJ)": 11.49, "r²SCAN-D4": 11.56, "B2GP-PLYP-D3(BJ)": 11.49, "CCSD(T)": 11.51}, {"member": "e⁻ + SnClBr3 → SnClBr2⁺ + Br + 2 e⁻", "ωB97M-V": 11.29, "PBE0-D3(BJ)": 11.33, "r²SCAN-D4": 11.39, "B2GP-PLYP-D3(BJ)": 11.32, "CCSD(T)": 11.34}, {"member": "e⁻ + SnBr4 → SnBr3⁺ + Br + 2 e⁻", "ωB97M-V": 11.14, "PBE0-D3(BJ)": 11.17, "r²SCAN-D4": 11.22, "B2GP-PLYP-D3(BJ)": 11.15, "CCSD(T)": 11.19}], "agreement": {"margin": 0.05, "all methods": {"on_each_member's_sign": {"agree": 4, "disagree": 0}, "on_each_pair's_order": {"agree": 6, "disagree": 0}}, "PBE0-D3(BJ) against ωB97M-V": {"on_each_member's_sign": {"agree": 4, "disagree": 0}, "on_each_pair's_order": {"agree": 6, "disagree": 0}, "mean_difference": 0.0425, "mean_absolute_difference_as_percent_of_the_mean_size": 0.4, "mean_absolute_difference_in_changes_between_members_as_percent_of_their_mean_size": 5.6}, "r²SCAN-D4 against ωB97M-V": {"on_each_member's_sign": {"agree": 4, "disagree": 0}, "on_each_pair's_order": {"agree": 6, "disagree": 0}, "mean_difference": 0.105, "mean_absolute_difference_as_percent_of_the_mean_size": 0.9, "mean_absolute_difference_in_changes_between_members_as_percent_of_their_mean_size": 10.0}, "B2GP-PLYP-D3(BJ) against ωB97M-V": {"on_each_member's_sign": {"agree": 4, "disagree": 0}, "on_each_pair's_order": {"agree": 6, "disagree": 0}, "mean_difference": 0.035, "mean_absolute_difference_as_percent_of_the_mean_size": 0.3, "mean_absolute_difference_in_changes_between_members_as_percent_of_their_mean_size": 10.0}, "CCSD(T) against ωB97M-V": {"on_each_member's_sign": {"agree": 4, "disagree": 0}, "on_each_pair's_order": {"agree": 6, "disagree": 0}, "mean_difference": 0.06, "mean_absolute_difference_as_percent_of_the_mean_size": 0.5, "mean_absolute_difference_in_changes_between_members_as_percent_of_their_mean_size": 6.3}}}, {"quantity": "the threshold at 0 K of dissociative attachment, with the electron on what remains, in eV", "methods_and_checks": ["A threshold is the least energy that an electron has to bring for the parts at rest, with no barrier or resonance calculated, and a negative one means that the step gives out energy. Single points in PySCF, in a triple-zeta basis with diffuse functions (quadruple zeta for CCSD(T)), on ωB97X-D3(BJ) structures, with a shared spin–orbit shift and, unless the value is vertical, zero-point energy. A member may never have been made. Each ion has the lowest form that any start reached. Other isomers weren't searched for, and may lie lower. Thresholds of attachment aren't checked against measurements."], "members": [{"member": "e⁻ + SnCl3Br → SnCl3⁻ + Br", "ωB97M-V": -1.14, "PBE0-D3(BJ)": -1.01, "r²SCAN-D4": -1.01, "B2GP-PLYP-D3(BJ)": -1.13, "CCSD(T)": -1.08}, {"member": "e⁻ + SnCl2Br2 → SnCl2Br⁻ + Br", "ωB97M-V": -1.13, "PBE0-D3(BJ)": -1.01, "r²SCAN-D4": -1.01, "B2GP-PLYP-D3(BJ)": -1.12, "CCSD(T)": -1.08}, {"member": "e⁻ + SnClBr3 → SnClBr2⁻ + Br", "ωB97M-V": -1.13, "PBE0-D3(BJ)": -1.01, "r²SCAN-D4": -1.01, "B2GP-PLYP-D3(BJ)": -1.12, "CCSD(T)": -1.09}, {"member": "e⁻ + SnBr4 → SnBr3⁻ + Br", "ωB97M-V": -1.13, "PBE0-D3(BJ)": -1.01, "r²SCAN-D4": -1.01, "B2GP-PLYP-D3(BJ)": -1.11, "CCSD(T)": -1.1}], "agreement": {"margin": 0.05, "all methods": {"on_each_member's_sign": {"agree": 4, "disagree": 0}, "on_each_pair's_order": {"agree": 0, "disagree": 0, "too_close_to_tell": 6}}, "PBE0-D3(BJ) against ωB97M-V": {"on_each_member's_sign": {"agree": 4, "disagree": 0}, "on_each_pair's_order": {"agree": 0, "disagree": 0, "too_close_to_tell": 6}, "mean_difference": 0.122, "mean_absolute_difference_as_percent_of_the_mean_size": 10.8, "mean_absolute_difference_in_changes_between_members_as_percent_of_their_mean_size": null}, "r²SCAN-D4 against ωB97M-V": {"on_each_member's_sign": {"agree": 4, "disagree": 0}, "on_each_pair's_order": {"agree": 0, "disagree": 0, "too_close_to_tell": 6}, "mean_difference": 0.122, "mean_absolute_difference_as_percent_of_the_mean_size": 10.8, "mean_absolute_difference_in_changes_between_members_as_percent_of_their_mean_size": null}, "B2GP-PLYP-D3(BJ) against ωB97M-V": {"on_each_member's_sign": {"agree": 4, "disagree": 0}, "on_each_pair's_order": {"agree": 0, "disagree": 0, "too_close_to_tell": 6}, "mean_difference": 0.0125, "mean_absolute_difference_as_percent_of_the_mean_size": 1.1, "mean_absolute_difference_in_changes_between_members_as_percent_of_their_mean_size": null}, "CCSD(T) against ωB97M-V": {"on_each_member's_sign": {"agree": 4, "disagree": 0}, "on_each_pair's_order": {"agree": 0, "disagree": 0, "too_close_to_tell": 6}, "mean_difference": 0.045, "mean_absolute_difference_as_percent_of_the_mean_size": 4.0, "mean_absolute_difference_in_changes_between_members_as_percent_of_their_mean_size": null}}}]}